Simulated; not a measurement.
{"formula": "CrFe3Ni6", "space_group": "P2_1/m", "property": "relaxed structure and formation energy", "method": {"name": "r²SCAN", "program": "dft", "known_error": "On magnetic metals in our tests, it missed measured formation enthalpies by 0.08 eV per atom and volumes by 2% on average. Its competing phases and elements may have used any of our builds. Put on one zero, their energies agreed within 0.13 meV per atom in nine of ten, but about one magnetic run in fifty ended in another state."}, "notes": ["A learned potential took the relaxation's first steps, and DFT finished it. No distortion of lower symmetry was looked for, except any that an order of spins or orbitals brings, so the crystal may be unstable against one.", "The hull is built from a list of measured and predicted phases of these elements, in the same method. Most of those were relaxed by a learned potential and then loosely by DFT, which in a few left the potential's cell as it was.", "In our tests the cohesive energies of 22 transition metals missed by 0.4 eV per atom on average, and a compound carries its elements' errors in proportion.", "The states at the Fermi level are averaged over about 0.1 eV.", "A label such as Fe1 counts that element's sites, in the structure's order.", "The formation energy is relative to antiferromagnetic bcc Cr, ferromagnetic bcc Fe and ferromagnetic fcc Ni.", "Our list of phases has no other structure of this formula, so none was compared.", "r²SCAN puts the magnetic metals Cr, Fe and Co too low in energy beside many of their compounds, so one that has been made can seem unstable, most of all where that element is among its competing phases. In our tests, the formation energies of CoSb, Co₂P, Zr₂Co, HfCo₂, FeGe, FeSi and Cr₃Si lay about 0.1 to 0.2 eV per atom above measured ones, but those of Pt's alloys with Cr or Fe (CrPt₃, FePt, FePt₃ and Fe₃Pt) lay about as far below.", "r²SCAN can give a metal moments that are too large, or that the real one lacks, and can choose the wrong order."], "caution": "Some of these results are doubtful; see the notes after them.", "structure": {"cell": {"a": 7.942, "b": 3.566, "c": 7.888, "beta": 89.68}, "sites": [["Cr", "2e", 0.1076, 0.25, 0.0532], ["Fe", "2e", 0.2957, 0.25, 0.6514], ["Fe", "2e", 0.4961, 0.25, 0.2499], ["Fe", "2e", 0.9006, 0.25, 0.4453], ["Ni", "2e", 0.203, 0.25, 0.3527], ["Ni", "2e", 0.4028, 0.25, 0.9502], ["Ni", "2e", 0.5995, 0.25, 0.5504], ["Ni", "2e", 0.697, 0.25, 0.8469], ["Ni", "2e", 0.7977, 0.25, 0.1472], ["Ni", "2e", 0.995, 0.25, 0.7493]], "relaxed_in": "r²SCAN", "before_relaxation": {"source": "a calculated one from the Alexandria database", "space_group": "P2_1/m", "cell": {"a": 7.96, "b": 3.505, "c": 8.028, "beta": 90.69}, "sites": [["Cr", "2e", 0.0926, 0.25, 0.0458], ["Fe", "2e", 0.2988, 0.25, 0.6481], ["Fe", "2e", 0.4971, 0.25, 0.249], ["Fe", "2e", 0.8988, 0.25, 0.4506], ["Ni", "2e", 0.1989, 0.25, 0.3474], ["Ni", "2e", 0.3987, 0.25, 0.949], ["Ni", "2e", 0.6006, 0.25, 0.5518], ["Ni", "2e", 0.7015, 0.25, 0.8513], ["Ni", "2e", 0.799, 0.25, 0.1499], ["Ni", "2e", 0.9998, 0.25, 0.7499]]}}, "values": {"formation_energy_eV_per_atom": -0.036, "energy_above_hull_meV_per_atom": 74, "cohesive_energy_eV_per_atom": 4.58, "band_gap_eV": 0.0, "states_at_fermi_level_per_eV_per_atom": 0.67, "unenhanced_sommerfeld_coefficient_mJ_per_K2_per_mol_of_atoms": 1.58, "density_g_per_cm3": 8.5, "volume_Å3_per_atom": 11.17, "magnetic_order": "ferromagnetic", "kind_of_order_is_decided_in_this_method": false, "net_moment_μB_per_formula_unit": 15.19, "dimensions_of_bonding": 3, "is_polar": false, "nearest_neighbours_Å": {"Fe–Ni": 2.46, "Ni–Ni": 2.47, "Cr–Ni": 2.48}, "neighbours": {"Cr": "10 Ni at 2.48 to 2.57 Å and 2 Cr at 2.61 Å [cuboctahedron]", "Fe1 and Fe3": "8 Ni at 2.47 to 2.54 Å and 4 Fe at 2.49 to 2.56 Å [cuboctahedron]", "Fe2": "10 Ni at 2.46 to 2.52 Å and 2 Fe at 2.56 Å [cuboctahedron]", "Ni1": "5 Fe at 2.46 to 2.53 Å, 1 Cr at 2.49 Å and 6 Ni (4 at 2.50 and 2 at 2.51 Å) [cuboctahedron]", "Ni2": "7 Ni at 2.47 to 2.52 Å, 1 Cr at 2.48 Å and 4 Fe (1 at 2.48 and 3 at 2.51 Å) [cuboctahedron]", "Ni3": "5 Ni (1 at 2.47, 2 at 2.50 and 2 at 2.51 Å) and 7 Fe at 2.49 to 2.54 Å [cuboctahedron]", "Ni4": "8 Ni at 2.47 to 2.52 Å, 2 Fe at 2.48 Å and 2 Cr at 2.50 Å [cuboctahedron]", "Ni5 and Ni6": "4 Fe at 2.49 to 2.52 Å, 3 Cr at 2.50 to 2.57 Å and 5 Ni at 2.48 to 2.56 Å [cuboctahedron]"}, "shortest_distances_of_other_pairs_Å": {"Cr–Fe": 3.46}, "lowest_mixture_of_other_formulas": [{"formula": "FeNi3", "space_group": "Pm-3m", "share_of_atoms": 0.6, "formation_energy_eV_per_atom": -0.13, "structure_is_from": "the Materials Project"}, {"formula": "FeNi", "space_group": "P4/mmm", "share_of_atoms": 0.3, "formation_energy_eV_per_atom": -0.105, "structure_is_from": "the Materials Project"}, {"formula": "Cr", "share_of_atoms": 0.1}], "energy_above_that_mixture_meV_per_atom": 74}, "notes_on_the_results": {"notes": ["The magnetic order is undecided, since the lowest states are too close to rank with confidence."]}, "run_times": {"relaxation_and_ground_state": ["The learned potential PET-OMat, first guess at the structure, which DFT may not use (20 atoms): 11 s on 4 vCPUs (AMD EPYC).", "r²SCAN single point (20 atoms, 40 k-points, spin-polarised): 49 s on 4 vCPUs (Intel Xeon).", "r²SCAN single point, 53 runs: from 10 s (20 atoms, 168 k-points, spin-polarised, light settings) to 3.0 min (40 atoms, 220 k-points, spin-polarised) on 16 vCPUs, summing to 48 min.", "r²SCAN relaxation, 3 runs (spin-polarised): from 95 s to 2.5 min (both of those: 20 atoms, 192 k-points, 6 steps) on 16 vCPUs (Intel Xeon), summing to 5.7 min.", "r²SCAN single point with band energies, 2 runs (20 atoms, 440 k-points, bands at 137 k-points, spin-polarised): 2.1 min each on 16 vCPUs (Intel Xeon).", "Together these used 15 vCPU-hours."]}}